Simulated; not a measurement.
{"property": "core-level binding energies and their shifts (XPS)", "surface": "bare RuAl(110)", "species": "W(CO)6 (hexacarbonyltungsten), adsorbed whole. 3 of its C are each bonded to 1 Al and 2 Ru of the surface; its W is bonded to 2 Al of the surface; 4 of its O are each bonded to 1 Ru of the surface.", "structure_from": "r²SCAN+rVV10 in our DFT code relaxed it, after a search with a learned potential. It's the lowest structure found in which the adsorbate stays whole, but the search also met a lower product of a reaction. In that functional it lies at -3.75 eV from the clean slab and the free adsorbate.", "series": ["Core levels after adsorption of the metal carbonyls on bare RuAl(110), changing the metal", "Core levels after adsorption of compounds of W on bare RuAl(110), changing the ligands", "Core levels after adsorption of W(CO)6 on bare silicides and aluminides, changing the compound"], "slab": "The slab was cut from the bulk crystal, with 4 atomic layers. The lowest 2 are held at the bulk's places. Here its cell has 32 Ru, 32 Al, W, 6 C and 6 O in all, on 1.00 nm², which makes 1.00 of the added species per nm².", "definition": "A binding energy is the energy that takes one electron out of that atom's core shell, with the other electrons relaxed and the nuclei held, as in the main line of an X-ray photoelectron spectrum (XPS). It counts from the Fermi level. For a shift from a gas, the clean face's work function is added. A shift is this line less the other, so that a positive one is a higher binding energy. Its initial-state part is the change in the depth of the shell's Kohn–Sham level without a hole, and its final-state part is the rest, which is negative where the hole is better screened. Satellites, multiplets and vibrations are left out.", "method": "Plane-wave PAW DFT in VASP 6.6.1, in r²SCAN, RPBE and PBEsol, all on that one structure, with a cutoff of 450 eV, real-space projectors, Gaussian smearing of 0.15 eV, a Γ-centred 3×3 mesh, and the Coulomb kernel cut off across the vacuum. The PAW files are Ru, Al_GW, W_sv_GW, C and O. Each energy is the difference of two self-consistent total energies, with and without the hole (ΔSCF). The hole is spherical and has no spin, and the rest of the core is frozen. The runs have no spin. The electron goes to the Fermi level. Our own classical correction, for a charge and its mirror image with the calculated dipole, takes out the repulsion of the hole's periodic images. Charges are Bader's, from critic2, and count the hole's own. They're only a rough guide to a shift, since a hole makes its atom's basin swell, and the border between two atoms of one element moves easily. So a species' gain of Bader electrons overstates what the hole draws from the slab, most of all where its atom is bonded to the surface. A bond here is a distance within about 0.4 Å of the sum of two covalent radii.", "scale": "The calculation gives only differences, so each functional is made to match one measured line of each element, which no shift depends on: W 4f7/2 at 31.4 eV from the Fermi level in tungsten (as given by the X-Ray Data Booklet); O 1s at 539.9 eV in H2O gas (as given by Ozaki et al., 2016); C 1s at 290.84 eV in CH4 gas (as given by Wang and Chong, 2025); Al 2p3/2 at 72.7 eV from the Fermi level in aluminium (as given by Preobrajenski et al., 2021); Ru 3d5/2 at 280 eV from the Fermi level in ruthenium (as given by the X-Ray Data Booklet).", "known_errors": "Our lab check was on faces of metals, clean and with atoms or small molecules. r²SCAN missed 19 measured shifts of the substrate's own top atoms by 0.07 eV on average, or 20% of their mean size (RPBE by 0.06 eV and PBEsol by 0.06 eV), and by 0.1 at most, and had the right sign in 15 of the 15 of 0.2 eV or more. It missed 34 binding energies by 0.20 eV on average, or 0.05% (RPBE by 0.26 eV and PBEsol by 0.27 eV), and by 0.7 at most. In a change of those from one species or surface to another it missed by 0.29 eV, or 23% of the changes' mean size. That met our own marks. It had no case like this one, with such a species on this sort of substrate, so these values' errors may be larger. A transition metal's own line in a compound is less sure: r²SCAN missed 6 measured shifts of Ti, Cr, Fe and Co between gases by 0.45 eV on average, or 18% (HSE06 by 0.30 eV). The scale of W, Al and Ru is set in a metallic crystal, and carries over to other materials less well. On such scales r²SCAN's binding energies of gases were off from measurements by -0.1 to +0.1 eV for Sn, -1.2 to -0.3 eV for Ti, -1.1 to -0.3 eV for Cr, +0.3 to +0.4 eV for Fe and +0.2 to +0.9 eV for Co (at most 0.3%), and no other element was tested. A distance between such a line and another element's has that error too, and shifts between like compounds should be surer. On the molecules by which we chose the PAW files, r²SCAN's shifts differed on average from those of all-electron PySCF, whose whole core relaxes, by 0.07 eV for W (1%; 4 molecules; 0.03 eV in the final-state part alone), 0.03 eV for O (2%; 8 molecules; 0.05 eV in the final-state part alone), 0.05 eV for C (1%; 10 molecules; 0.03 eV in the final-state part alone), 0.15 eV for Al (6%; 6 molecules; 0.09 eV in the final-state part alone) and 0.34 eV for Ru (5%; 3 molecules; 0.07 eV in the final-state part alone). In tests on Al, Cu or Ru, a line moved by 0.02 eV on average and 0.07 at most with the holes twice as far apart, at the same coverage (6 holes, in PBEsol); by 0.01 eV on average and 0.02 at most with a finer k-mesh (6 holes, in PBEsol); by 0.04 eV on average and 0.14 at most with a cutoff of 600 eV and exact projectors (6 holes, in r²SCAN). At the top of a tall species the holes' distance moved one by 0.11 eV. No thicker slab of a metal was tested. No shift of a surface species from a free molecule was checked against measurements, and such a one also has the error of the face's vacuum level. The lines are for this coverage, and include the field of the species in the other cells. In three PBEsol tests outside metals, a quarter of the coverage moved a line by 0.14 to 0.37 eV, or 14 to 27% of the species' change to the vacuum level. A line also depends on its structure: bonds 0.02 Å shorter moved one molecule's Hf 4f by 0.22 eV.", "not_calculated": "The lines of 2 further sorts of atom in or beside the species.", "substrate": {"about": "Its own lines are of a hole in a supercell of 128 atoms of the bulk crystal, at the slab's calculated lattice. The scales' crystals have lattices of their own, so even a pure metal's line can differ a little from the one that sets its scale.", "binding_energy_eV": {"Ru 3d5/2": {"r²SCAN": 278.67, "RPBE": 278.71, "PBEsol": 278.68}, "Al 2p3/2": {"r²SCAN": 71.62, "RPBE": 71.71, "PBEsol": 71.67}}, "clean_face's_work_function_eV": {"r²SCAN": 4.75, "RPBE": 4.58, "PBEsol": 4.8}, "work_function_with_the_species_in_r²SCAN_eV": 5.37}, "lines": [{"line": "W 4f7/2", "atom": "W1", "which_is": "W in W(CO)6, bonded to 6 C, and to 2 Al of the surface", "atoms_like_it_with_itself": 1, "bond_lengths_ang": {"C": [2.0, 2.02, 2.02, 2.21, 2.28, 2.29], "surface Al": [2.82, 2.86]}, "height_over_the_clean_face's_outermost_heavy_atom_ang": 2.3, "binding_energy_eV": {"r²SCAN": 31.15, "RPBE": 31.19, "PBEsol": 31.16}, "in_r²SCAN": {"bader_charge_without_and_with_the_hole_e": [1.29, 0.91], "species'_gain_of_bader_electrons_with_the_hole": 0.95, "correction_for_the_hole's_images_already_included_eV": -0.01}}, {"line": "O 1s", "atom": "O2", "which_is": "O in W(CO)6, bonded to C, and to Ru of the surface", "atoms_like_it_with_itself": 3, "bond_lengths_ang": {"C": [1.24], "surface Ru": [2.17]}, "height_over_the_clean_face's_outermost_heavy_atom_ang": 2.1, "binding_energy_eV": {"r²SCAN": 530.9, "RPBE": 530.93, "PBEsol": 531.1}, "in_r²SCAN": {"bader_charge_without_and_with_the_hole_e": [-1.12, -0.76], "species'_gain_of_bader_electrons_with_the_hole": 0.89, "range_of_the_like_atoms'_initial-state_shifts_from_this_one_eV": [-0.04, 0.14], "correction_for_the_hole's_images_already_included_eV": 0.0}}, {"line": "O 1s", "atom": "O3", "which_is": "O in W(CO)6, bonded to C, and to Ru of the surface", "atoms_like_it_with_itself": 1, "bond_lengths_ang": {"C": [1.18], "surface Ru": [2.39]}, "height_over_the_clean_face's_outermost_heavy_atom_ang": 2.4, "binding_energy_eV": {"r²SCAN": 532.13, "RPBE": 532.09, "PBEsol": 532.23}, "in_r²SCAN": {"bader_charge_without_and_with_the_hole_e": [-1.19, -0.77], "species'_gain_of_bader_electrons_with_the_hole": 0.81, "correction_for_the_hole's_images_already_included_eV": -0.01}}, {"line": "C 1s", "atom": "C4", "which_is": "C in W(CO)6, bonded to O and W, and to 2 Ru and Al of the surface", "atoms_like_it_with_itself": 3, "bond_lengths_ang": {"O": [1.24], "W": [2.29], "surface Ru": [1.96, 2.26], "surface Al": [2.35]}, "height_over_the_clean_face's_outermost_heavy_atom_ang": 1.5, "binding_energy_eV": {"r²SCAN": 285.37, "RPBE": 285.37, "PBEsol": 285.58}, "in_r²SCAN": {"bader_charge_without_and_with_the_hole_e": [0.26, -0.4], "species'_gain_of_bader_electrons_with_the_hole": 1.07, "range_of_the_like_atoms'_initial-state_shifts_from_this_one_eV": [-0.13, 0.04], "correction_for_the_hole's_images_already_included_eV": 0.0}}, {"line": "O 1s", "atom": "O5", "which_is": "O in W(CO)6, bonded to C", "atoms_like_it_with_itself": 2, "bond_lengths_ang": {"C": [1.14]}, "height_over_the_clean_face's_outermost_heavy_atom_ang": 4.9, "doubt": "The hole draws much of an electron from the slab, although it lies over 4 Å above the surface. That state may be weak in a spectrum, whose main line would then lie higher.", "binding_energy_eV": {"r²SCAN": 532.42, "RPBE": 532.36, "PBEsol": 532.45}, "in_r²SCAN": {"bader_charge_without_and_with_the_hole_e": [-1.11, -0.72], "species'_gain_of_bader_electrons_with_the_hole": 0.87, "correction_for_the_hole's_images_already_included_eV": -0.04}}, {"line": "C 1s", "atom": "C6", "which_is": "C in W(CO)6, bonded to O and W", "atoms_like_it_with_itself": 3, "bond_lengths_ang": {"O": [1.14], "W": [2.02]}, "height_over_the_clean_face's_outermost_heavy_atom_ang": 3.9, "binding_energy_eV": {"r²SCAN": 285.89, "RPBE": 285.72, "PBEsol": 285.94}, "in_r²SCAN": {"bader_charge_without_and_with_the_hole_e": [0.91, 0.25], "species'_gain_of_bader_electrons_with_the_hole": 0.91, "range_of_the_like_atoms'_initial-state_shifts_from_this_one_eV": [-0.02, 0.13], "correction_for_the_hole's_images_already_included_eV": -0.01}}, {"line": "Al 2p3/2", "atom": "Al7", "which_is": "surface Al bonded to 6 Ru and 3 Al, and to 2 C and W of the species", "atoms_like_it_with_itself": 1, "bond_lengths_ang": {"Ru": [2.47, 2.5, 2.52, 2.58, 2.6, 2.64], "Al": [2.89, 2.91, 2.92], "species C": [2.28, 2.35], "species W": [2.86]}, "height_over_the_clean_face's_outermost_heavy_atom_ang": -0.1, "binding_energy_eV": {"r²SCAN": 72.44, "RPBE": 72.49, "PBEsol": 72.45}, "shifts": [{"from": "the substrate's own line", "eV": {"r²SCAN": 0.82, "RPBE": 0.78, "PBEsol": 0.78}, "initial-state_part_in_r²SCAN_eV": 0.82, "final-state_part_in_r²SCAN_eV": 0.0}], "in_r²SCAN": {"bader_charge_without_and_with_the_hole_e": [2.05, 0.73], "correction_for_the_hole's_images_already_included_eV": 0.0}}, {"line": "Ru 3d5/2", "atom": "Ru8", "which_is": "surface Ru bonded to 6 Al and 4 Ru, and to C and O of the species", "atoms_like_it_with_itself": 3, "bond_lengths_ang": {"Al": [2.56, 2.59, 2.59, 2.6, 2.61, 2.63], "Ru": [2.93, 3.0, 3.02, 3.03], "species C": [2.15], "species O": [2.19]}, "height_over_the_clean_face's_outermost_heavy_atom_ang": 0.1, "binding_energy_eV": {"r²SCAN": 278.98, "RPBE": 279.0, "PBEsol": 278.98}, "shifts": [{"from": "the substrate's own line", "eV": {"r²SCAN": 0.31, "RPBE": 0.29, "PBEsol": 0.3}, "initial-state_part_in_r²SCAN_eV": 0.36, "final-state_part_in_r²SCAN_eV": -0.05}], "in_r²SCAN": {"bader_charge_without_and_with_the_hole_e": [-1.41, -1.31], "range_of_the_like_atoms'_initial-state_shifts_from_this_one_eV": [-0.04, 0.08], "correction_for_the_hole's_images_already_included_eV": 0.0}}, {"line": "Ru 3d5/2", "atom": "Ru9", "which_is": "surface Ru bonded to 6 Al and 4 Ru, and to 2 C of the species", "atoms_like_it_with_itself": 1, "bond_lengths_ang": {"Al": [2.6, 2.63, 2.64, 2.65, 2.74, 2.78], "Ru": [2.93, 2.93, 3.13, 3.14], "species C": [2.01, 2.3]}, "height_over_the_clean_face's_outermost_heavy_atom_ang": 0.2, "binding_energy_eV": {"r²SCAN": 279.25, "RPBE": 279.27, "PBEsol": 279.24}, "shifts": [{"from": "the substrate's own line", "eV": {"r²SCAN": 0.58, "RPBE": 0.56, "PBEsol": 0.56}, "initial-state_part_in_r²SCAN_eV": 0.51, "final-state_part_in_r²SCAN_eV": 0.07}], "in_r²SCAN": {"bader_charge_without_and_with_the_hole_e": [-1.03, -1.01], "correction_for_the_hole's_images_already_included_eV": 0.0}}, {"line": "Al 2p3/2", "atom": "Al10", "which_is": "surface Al bonded to 6 Ru and 3 Al, and to C and W of the species", "atoms_like_it_with_itself": 1, "bond_lengths_ang": {"Ru": [2.48, 2.5, 2.53, 2.6, 2.6, 2.65], "Al": [2.88, 2.93, 2.94], "species C": [2.36], "species W": [2.82]}, "height_over_the_clean_face's_outermost_heavy_atom_ang": -0.1, "binding_energy_eV": {"r²SCAN": 72.21, "RPBE": 72.28, "PBEsol": 72.24}, "shifts": [{"from": "the substrate's own line", "eV": {"r²SCAN": 0.59, "RPBE": 0.57, "PBEsol": 0.57}, "initial-state_part_in_r²SCAN_eV": 0.67, "final-state_part_in_r²SCAN_eV": -0.08}], "in_r²SCAN": {"bader_charge_without_and_with_the_hole_e": [1.95, 0.53], "correction_for_the_hole's_images_already_included_eV": 0.0}}], "agreement_of_the_functionals": {"shifts_whose_sign_they_agree_on": 4, "shifts_whose_sign_they_disagree_on": 0, "their_mean_span": "0.03 eV, or 5% of the shifts' mean size"}, "clean_face's_top_atoms'_binding_energies_in_r²SCAN_eV": ["Ru bonded to 6 Al and 4 Ru, 0.0 Å deep: 278.53", "Al bonded to 6 Ru and 4 Al, 0.0 Å deep: 71.71", "Al bonded to 8 Ru and 6 Al, 2.1 Å deep: 71.68", "Ru bonded to 8 Al and 6 Ru, 2.1 Å deep: 278.81"], "structure": {"about": "In Å, with z along the outward normal. The atoms with lines are numbered, and the rest of the species and the slab's nearest atoms follow.", "cell_ang": [[11.907, 0.0, 0.0], [-5.954, 8.42, 0.0], [0.0, 0.0, 22.0]], "atoms": ["W1 0.00 0.00 0.00", "O2 -2.37 -2.14 -0.16", "O3 2.65 -1.74 0.14", "C4 -1.37 -1.67 -0.74", "O5 -0.98 -1.54 2.58", "C6 -0.67 -1.01 1.62", "Al7 -1.57 -0.01 -2.39", "Ru8 2.91 2.10 -2.23", "Ru9 -0.01 2.09 -2.05", "Al10 1.48 -0.07 -2.39", "C -1.62 1.38 -0.58", "O -2.51 2.03 -0.04", "C 0.26 1.29 1.53", "O 0.37 1.99 2.43", "C 1.44 1.61 -0.74", "O 2.38 2.11 -0.11", "C 1.66 -1.11 0.10", "Ru -0.09 -2.13 -2.15", "Ru -3.01 -2.15 -2.24", "Ru -2.94 2.10 -2.16", "Ru 2.92 -2.15 -2.20", "Ru -3.01 -0.02 -4.40", "Ru 2.94 -0.01 -4.40", "Ru -0.04 -0.02 -4.37", "Al 4.45 4.14 -2.34", "Al 1.45 2.09 -4.37", "Al 4.42 0.00 -2.33", "Al 1.42 4.24 -2.33", "Al 4.44 2.08 -4.38", "Al -1.50 4.24 -2.33", "Al -1.53 2.09 -4.38", "Al 1.48 -2.14 -4.39", "Al -1.52 -2.14 -4.37", "Al -4.48 -0.01 -2.32", "Ru 2.94 4.18 -4.39", "Ru 5.93 2.07 -2.30", "Ru -0.04 4.18 -4.38"]}, "run_times": ["the ground state of a slab in VASP, in PBEsol and then RPBE and then r²SCAN (77 atoms): 1,512 s on 16 vCPUs (AMD EPYC).", "a core hole of a slab in VASP, in PBEsol and then RPBE and then r²SCAN, 10 runs (77 atoms): 1,088 to 3,001 s each on 16 vCPUs (AMD EPYC, Intel Xeon)."]}